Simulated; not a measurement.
{"formula": "Al8SbAs7", "space_group": "F-43m", "property": "a dopant's or impurity's charge states, levels and formation energy", "of": {"defect": "Hf on Al's site", "site": ["Al", "16e", 0.6246, 0.6246, 0.6246]}, "series": ["Guests on Al's site in Al8SbAs7 (F-43m)", "Hf on Al's site in different crystals"], "results": {"r²SCAN": {"method": {"name": "r²SCAN supercell at one k-point, searched from several starting structures in PBEsol, corrected for its size, and set against HSE06's band edges, with the energies of the states that are stable or nearly so from a larger supercell of 128 atoms at four k-points", "program": "VASP 6.6.1 for the supercells and the alignment of the band edges, and our DFT code for the host's permittivities, gap in HSE06 and competing phases, with our own scripts for the search, the relaxations and the size correction", "known_error": "As it's run here, against 33 measured levels of 4d and 5d metals on a site (21 in Si or Ge), this method was 0.18 eV off on average, or 14% of the gap (35% at worst), and mostly too high, where guessing mid-gap is 26% off. Any that it didn't find in the gap (5) count as at its edge. That passed our mark. As it's run here, 16 levels of single donors were 0.12 eV from measured ones on average, or 39% of their mean depth. It gave no value for 4 more, which may be the harder ones. The tests of the method as it's run here weren't blind: the calculation, and our rules for which values count, were refined after results on those cases had been seen, though nothing was fitted to them. With earlier builds and no larger supercell, a blind test missed our pass mark on 20 donors, whose depths were 0.15 eV from measured ones on average (75% of the mean depth). Formation energies were checked only for 8 interstitial 3d metals in Si, and were 0.43 eV (16%) from measured ones on average, and mostly too low.", "formation_energies": "They are VASP's, all raised by 0.01 eV, which is our DFT code's difference from it on single points at a charge of +1, each with its own elements. That is because VASP's PAW files here are lighter."}, "values": {"host_band_gap_in_HSE06_eV": 1.65, "stable_charges": [1, 0], "further_charges_may_be_stable": true, "transition_levels": [{"charges": "+1/0", "rests_on": "the carrier's orbital in the distorted cell without it, which avoids self-interaction", "above_valence_band_eV": 1.36, "below_conduction_band_eV": 0.29, "kind": "electron localised at the defect"}], "formation_energy_with_fermi_level_at_valence_band_top_eV": {"+1": 0.88, "0": 2.24, "-1": 4.36}, "formation_energy_with_fermi_level_in_mid_gap_eV": 1.7, "growth_for_these_energies": {"favours_the_defect": "most", "chemical_potentials_from_elements_at_0_K_eV": {"Hf": -1.23, "Al": -0.18}, "in_equilibrium_with": ["the phases into which the crystal would decompose, in its place", "solid AlAs from the Materials Project", "solid HfAs from the Materials Project"]}, "unpaired_electrons": {"+1": 0, "0": 1}, "capture_of_a_carrier": {"charge_before": 0, "captures": "hole", "zero_phonon_line_eV": 1.36, "relaxation_energy_eV": 0.09, "mean_phonon_energy_meV": null, "huang_rhys_factor": null, "classical_barrier_to_nonradiative_capture_eV": null, "emission_peak_if_radiative_eV": 1.27, "emission_width_at_300_K_eV": 0.16}}, "bader_charges": {"method": "Bader's partition of r²SCAN's density in our DFT code, on VASP's structures and spins, in units of e. They are usually much smaller than formal charges.", "by_the_cell's_charge": {"+1": {"guest": 1.87, "atom_that_it_replaces": 2.09, "nearest_neighbours": [{"element": "As", "count": 4, "mean_charge": -1.89, "in_the_perfect_crystal": -2.09}]}}}, "second_code": {"method": "Our DFT code repeated the stable states in r²SCAN as single points on VASP's structures and spins, with its own PAW files and its own energies of the elements. It then searched each for a lower electronic state, with the spin free and the atoms held. The structures, the band edges, any change in a larger supercell and any hydrogen-like estimate are taken from the first calculation, so those aren't checked. For a localised carrier only the closed shell at its structure was repeated, since its energy is taken from that.", "levels_above_valence_band": {"(+1/0)": {"VASP_eV": 1.36, "dft_eV": 1.36, "difference_as_percent_of_the_gap": -0.1}}, "formation_energy_from_the_elements_in_mid_gap": {"VASP_eV": 0.65, "dft_eV": 0.66, "difference_as_percent": 1.1}, "search_by_charge": {"+1": "It found no state more than 0.05 eV lower."}}}, "HSE06": {"method": {"name": "HSE06 supercell at one k-point, with the atoms relaxed from where r²SCAN left them after a search in PBEsol, and corrected for its size, with r²SCAN's changes of energy in a larger supercell of 128 atoms at four k-points", "program": "Our DFT code, after the semilocal runs in VASP 6.6.1, with our own scripts for the search, the relaxations and the size correction", "known_error": "As it's run here, against 33 measured levels of 4d and 5d metals on a site (21 in Si or Ge), this method was 0.12 eV off on average, or 10% of the gap (32% at worst), and mostly too high, where guessing mid-gap is 26% off. Any that it didn't find in the gap (6) count as at its edge. That passed our mark. As it's run here, 19 levels of single donors were 0.10 eV from measured ones on average, or 32% of their mean depth. It gave no value for 1 more, which may be the harder ones. The tests of the method as it's run here weren't blind: the calculation, and our rules for which values count, were refined after results on those cases had been seen, though nothing was fitted to them. With an earlier build of VASP, no larger supercell and the atoms held, a blind test missed our pass mark on 20 donors, whose depths were 0.13 eV from measured ones on average (59% of the mean depth)."}, "values": {"host_band_gap_eV": 1.66, "stable_charges": [1, 0], "further_charges_may_be_stable": true, "transition_levels": [{"charges": "+1/0", "above_valence_band_eV": 1.41, "below_conduction_band_eV": 0.26}], "capture_of_a_carrier": {"charge_before": 0, "captures": "hole", "zero_phonon_line_eV": 1.41, "relaxation_energy_eV": 0.1, "mean_phonon_energy_meV": null, "huang_rhys_factor": null, "classical_barrier_to_nonradiative_capture_eV": null, "emission_peak_if_radiative_eV": 1.3, "emission_width_at_300_K_eV": 0.17}}}, "DD-RSH-CAM": {"method": {"name": "DD-RSH-CAM supercell at one k-point, with the atoms relaxed from where r²SCAN left them after a search in PBEsol, and corrected for its size, with r²SCAN's changes of energy in a larger supercell of 128 atoms at four k-points", "program": "Our DFT code, after the semilocal runs in VASP 6.6.1, with our own scripts for the search, the relaxations and the size correction", "known_error": "As it's run here, against 31 measured levels of 4d and 5d metals on a site (21 in Si or Ge), this method was 0.17 eV off on average, or 13% of the gap (32% at worst), and mostly too high, where guessing mid-gap is 25% off. Any that it didn't find in the gap (6) count as at its edge. That passed our mark. It gave no value for 2 more. As it's run here, 20 levels of single donors were 0.15 eV from measured ones on average, or 50% of their mean depth, and mostly too deep. The tests of the method as it's run here weren't blind: the calculation, and our rules for which values count, were refined after results on those cases had been seen, though nothing was fitted to them. With an earlier build of VASP, no larger supercell and the atoms held, a blind test missed our pass mark on 17 donors, whose depths were 0.19 eV from measured ones on average (79% of the mean depth)."}, "values": {"host_band_gap_eV": 1.78, "stable_charges": [1, 0], "further_charges_may_be_stable": true, "transition_levels": [{"charges": "+1/0", "above_valence_band_eV": 1.45, "below_conduction_band_eV": 0.33}], "capture_of_a_carrier": {"charge_before": 0, "captures": "hole", "zero_phonon_line_eV": 1.45, "relaxation_energy_eV": 0.1, "mean_phonon_energy_meV": null, "huang_rhys_factor": null, "classical_barrier_to_nonradiative_capture_eV": null, "emission_peak_if_radiative_eV": 1.35, "emission_width_at_300_K_eV": 0.17}}}}, "agreement": "The functionals r²SCAN, HSE06 and DD-RSH-CAM agree that this defect can turn positive (a donor level), and that it is stable at a charge of +1 and 0. A level counts here however deep it is, and needn't dope the crystal. Further charges may be stable in each. The one level that can be compared is (+1/0): r²SCAN, HSE06 and DD-RSH-CAM put it 82%, 85% and 81% of the way up their gaps, and differ by 4% of the gap. These results aren't independent: the hybrids start from r²SCAN's structures and spins, or from each other's, and try no other charge, and r²SCAN takes HSE06's band edges.", "formation_energy_from_the_elements_in_mid_gap": {"about": "The guest comes from its element at 0 K, and any atom that it replaces returns to its own, so no compound limits their chemical potentials. The Fermi level is in the middle of HSE06's gap, and each method has its own lowest charge there. The elements have r²SCAN's structures and magnetic orders in each method, but for weak moments and moves worth under 0.05 eV, and any change that r²SCAN found in a larger supercell is added in each. Unless it's noted otherwise, the r²SCAN and rev-vdW-DF2 values are VASP's, shifted by our DFT code's difference from it on single points in r²SCAN. The HSE06 value comes from the same code and supercells as its levels, with no dispersion forces. The rev-vdW-DF2 value comes from single points in VASP on r²SCAN's structures and spins, at each charge within 0.5 eV of the lowest in r²SCAN. HSE06's and rev-vdW-DF2's formation energies haven't been checked against measurements. HSE06's value rests on elemental Hf, and a hybrid is poorly suited to a metal with partly filled d bands.", "r²SCAN": {"program": "VASP, shifted towards our DFT code", "charge": 1, "energy_eV": 0.66}, "HSE06": {"program": "our DFT code", "charge": 1, "energy_eV": 0.8, "by_charge_with_fermi_level_at_valence_band_top_eV": {"+1": -0.03, "0": 1.38}}, "rev-vdW-DF2": {"program": "VASP, shifted towards our DFT code", "charge": 1, "energy_eV": 0.94}, "agreement": {"on_the_sign": "they agree", "spread_eV": 0.28, "spread_as_percent_of_the_mean_size": 35}}, "explaining_quantities": {"about": "These are for the first supercell, and the charges that came out stable, except those whose energy is only an estimate. Each functional relaxes from the last one's structure, and stops once it's predicted to gain under 8 meV more (16 in r²SCAN, after its first step), so distances may be a few hundredths of an Å off its own minimum, or still the last one's. One k-point can split bonds that should be equal, by as much as 6% for a soft centre in a narrow gap, and so a splitting of that size doesn't show a real distortion. A guest's move off its site may be false too. Orbitals are Kohn–Sham ones at the supercell's one k-point, which misses the band edges, and count from that functional's own valence-band top with no correction for the cell's charge, so they aren't transition levels. The nearest atoms needn't all be bonded.", "host_band_edges_on_r²SCAN's_structure_with_the_mean_potentials_aligned": {"r²SCAN": {"valence_band_top_eV": 0.0, "conduction_band_bottom_eV": 1.37}, "HSE06": {"valence_band_top_eV": -0.25, "conduction_band_bottom_eV": 1.4}}, "host_static_permittivity_in_r²SCAN_principal_values": [10.5, 10.5, 10.5], "r²SCAN": {"moments_and_shares": "within VASP's atomic spheres", "nearest_atoms_of_the_replaced_atom_Å": {"As": [2.48, 2.48, 2.48, 2.49]}, "by_charge": {"+1": {"no_atom_moved_in_this_functional": true, "nearest_atoms_Å": {"As": [2.58, 2.58, 2.58, 2.58]}, "guest_off_its_site_Å": 0.07, "largest_move_of_a_host_atom_Å": 0.12, "the_cell's_moment_μB": 0, "highest_filled_orbital": {"eV": -0.21, "percent_on_the_guest": 1}, "lowest_empty_orbital": {"eV": 1.46, "percent_on_the_guest": 69}}, "0": {"nearest_atoms_Å": {"As": [2.6, 2.6, 2.6, 2.6]}, "guest_off_its_site_Å": 0.04, "largest_move_of_a_host_atom_Å": 0.15, "percent_of_the_trapped_carrier_on_the_guest": 73}}}, "HSE06": {"moments_and_shares": "Hirshfeld's and Voronoi's, in our DFT code", "nearest_atoms_of_the_replaced_atom_Å": {"As": [2.48, 2.49, 2.49, 2.49]}, "by_charge": {"+1": {"nearest_atoms_Å": {"As": [2.59, 2.6, 2.6, 2.6]}, "guest_off_its_site_Å": 0.05, "largest_move_of_a_host_atom_Å": 0.13, "the_cell's_moment_μB": 0, "highest_filled_orbital": {"eV": -0.25, "percent_on_the_guest": 1}, "lowest_empty_orbital": {"eV": 1.83, "percent_on_the_guest": 32}}, "0": {"nearest_atoms_Å": {"As": [2.61, 2.61, 2.62, 2.62]}, "guest_off_its_site_Å": 0.05, "largest_move_of_a_host_atom_Å": 0.16, "the_cell's_moment_μB": 1, "moment_on_the_guest_μB": 0.59, "highest_filled_orbital": {"eV": 1.31, "percent_on_the_guest": 50}, "lowest_empty_orbital": {"eV": 2.04, "percent_on_the_guest": 17}}}}, "DD-RSH-CAM": {"moments_and_shares": "Hirshfeld's and Voronoi's, in our DFT code", "nearest_atoms_of_the_replaced_atom_Å": {"As": [2.48, 2.49, 2.49, 2.49]}, "by_charge": {"+1": {"nearest_atoms_Å": {"As": [2.6, 2.6, 2.6, 2.61]}, "guest_off_its_site_Å": 0.05, "largest_move_of_a_host_atom_Å": 0.13, "the_cell's_moment_μB": 0, "highest_filled_orbital": {"eV": -0.25, "percent_on_the_guest": 1}, "lowest_empty_orbital": {"eV": 1.95, "percent_on_the_guest": 30}}, "0": {"nearest_atoms_Å": {"As": [2.61, 2.62, 2.62, 2.62]}, "guest_off_its_site_Å": 0.04, "largest_move_of_a_host_atom_Å": 0.16, "the_cell's_moment_μB": 1, "moment_on_the_guest_μB": 0.58, "highest_filled_orbital": {"eV": 1.26, "percent_on_the_guest": 49}, "lowest_empty_orbital": {"eV": 2.16, "percent_on_the_guest": 19}}}}}, "structure": {"host": {"relaxed_in": "r²SCAN", "relaxed_by": "our DFT code", "cell": {"a": 11.485}, "sites": [["Al", "16e", 0.13, 0.13, 0.13], ["Al", "16e", 0.6246, 0.6246, 0.6246], ["Sb", "4a", 0, 0, 0], ["As", "4b", 0.5, 0.5, 0.5], ["As", "24g", 0.5005, 0.25, 0.25]], "starting_structure": "an ordered model of a disordered alloy, made by putting other elements into a structure from the Materials Project or the Crystallography Open Database and relaxing it with the learned potential PET-OMat"}, "defect_in_r²SCAN": {"supercell_vectors_Å": [[0.0, 11.485, 0.0], [-11.485, 0.0, 0.0], [0.0, 0.0, 11.485]], "the_16_nearest_atoms_from_the_guest_by_charge_Å": {"+1": [["As", -1.46, -1.45, -1.55], ["As", 1.56, -1.45, 1.46], ["As", -1.45, 1.56, 1.46], ["As", 1.5, 1.5, -1.48], ["Al", -2.86, -2.86, -0.02], ["Al", 0.09, -2.93, 2.81], ["Al", -2.93, 0.09, 2.81], ["Al", 0.06, -2.86, -2.94], ["Al", -2.86, 0.07, -2.94], ["Al", -2.93, 2.89, 0.0], ["Al", 2.89, -2.93, 0.0], ["Al", 2.96, 0.07, 2.88], ["Al", 0.07, 2.96, 2.88], ["Al", 2.87, 0.09, -2.99], ["Al", 0.09, 2.87, -2.99], ["Al", 2.94, 2.94, -0.02]], "0": [["As", -1.51, -1.54, -1.45], ["As", 1.51, -1.5, 1.51], ["As", -1.49, 1.49, 1.53], ["As", 1.53, 1.5, -1.48], ["Al", -2.89, -0.03, -2.86], ["Al", 0.06, 2.82, -2.94], ["Al", 0.01, -2.91, -2.85], ["Al", 2.85, 0.03, -2.94], ["Al", -2.97, 2.82, 0.09], ["Al", 2.92, 2.89, 0.04], ["Al", 0.01, 2.87, 2.93], ["Al", 0.06, -2.97, 2.85], ["Al", -2.95, 0.03, 2.87], ["Al", 2.9, -0.03, 2.92], ["Al", 2.84, -2.99, 0.09], ["Al", -2.91, -2.94, 0.02]]}}}, "notes": {"on all the methods": ["Charges from +1 to −3 were calculated, in a supercell of 64 atoms whose images lie 11.5 Å apart. There, at one mean-value k-point, away from Γ, VASP relaxed 56 defect structures with PBEsol, and then, with r²SCAN, the best at each charge that the defect held. A relaxation stops, often at its first step in the second functional, once it is predicted to gain under 4 meV more in the first or 8 meV in the second (16 after its first step), and that gain is counted. One that runs out of steps may have up to 50 meV left. The size correction (after Kumagai and Oba) uses a static permittivity of 10.5. Of the structures in PBEsol, 12 began from random distortions on the reported site, at charges of +1, 0 and −1. Where PBEsol left other forms near the best there, the lowest few were relaxed in r²SCAN too. That stage found no clearly lower state that is counted. Each of two sites of Al had its own search through the charges. The numbers here are for the site Al2, on which the defect costs least in r²SCAN, to within 0.05 eV, at a charge of 0.", "The levels on the other site are only for information, and are from r²SCAN's energies in the first supercell, counted from HSE06's valence-band top. On Al1 it costs 0.12 eV more in mid-gap, and has (+1/0) at 1.45 eV.", "Only the nearest neighbours are listed, so longer bonds may be left out.", "An element's sites are numbered in the order in which the structure lists them.", "Every value leaves out spin–orbit coupling, which in r²SCAN narrows the host's gap by 0.13 eV (9%). It is strong in the 5d shell of Hf, so any level or spin that involves that shell is less sure.", "The host was relaxed with its symmetry kept. On a coarser k-mesh that both codes took, VASP's gap with the supercell's PAW files differs from our DFT code's in HSE06 by +0.020 eV (+1.2%), and in DD-RSH-CAM by +0.085 eV (+4.8%). The conduction-band bottom is set by our DFT code's gap, so depths below it from VASP's cells would change by as much against VASP's own.", "DD-RSH-CAM's share of exact exchange comes from the electronic permittivity in r²SCAN, and wasn't made self-consistent. Fitted to the screening in the random-phase approximation on r²SCAN's bands, its inverse range is 1.18 Å⁻¹.", "The search can still miss a lower structure. In 91 settled defects of a random sample, twelve further random starting structures at each charge that they held lowered the least energy at some Fermi level by over 0.1 eV in 11, in r²SCAN's first supercell. The median of those falls was 0.4 eV (17% of the gap), and the largest 1.9 eV. Counting unstable charges too, 27 of 424 states fell by over 0.1 eV. This record's values include no such further random structures.", "To scale any error here, 0.1 eV is 6% of this crystal's gap in HSE06. The tests and other runs of ours that the methods' notes cite mostly used earlier builds of the programs."], "on r²SCAN": ["Aligned by the mean electrostatic potential, HSE06's valence-band top lies 0.25 eV below r²SCAN's, and its conduction-band bottom 0.03 eV above r²SCAN's, whose gap is 1.37 eV with the supercell's settings. Unless it is said below, a deep level stays put while those edges move, so its depth changes by that edge's shift.", "With r²SCAN, VASP also relaxed the states that are stable or nearly so in a larger supercell, of 128 atoms whose images lie 16.2 Å apart, and corrected them likewise. That changed their energies by +0.01 eV at +1, +0.04 eV at 0 and −0.03 eV at 0 with the electron trapped. In that cell they and the perfect crystal were last relaxed with four k-points in place of one, which by itself changed their energies by up to 0.02 eV, except that a state with a trapped or a widely spread carrier kept one, and takes that change from a state without it. The results include those changes, while the structures and the relaxation that follows a capture are the first cell's. Any other charge takes the change of the nearest one that was repeated without a trapped carrier. Counting from the valence-band top, the first cell alone gave (+1/0) at 1.40 eV.", "At the level (+1/0) the electron is localised on a single Hf (one with 4 As neighbours). Its energy is taken from the orbital that it fills, in the distorted cell with that orbital empty, since r²SCAN would spread it out, and moves with the conduction-band bottom from r²SCAN to HSE06. It isn't known whether the defect can turn negative, since no starting structure put a second electron into the first one's distortion.", "At a charge of +1, it has 4 As at 2.58 Å, where Al had 4 As at 2.48 Å. At a charge of 0 the defect has the localised electron. 73% of its orbital is on one Hf. The Hf's 4 bonds to As, of 2.58 Å, lengthen by 0.02 Å.", "These energies put the crystal 20 meV per atom above its competing phases of other formulas, which is within the functional's error, so it is taken as level with them, which narrows the chemical potentials' range or fixes them.", "At a charge of 0 the defect can capture a hole from the valence-band top, which frees 1.36 eV. The atoms then move, by 1.4 amu^½ Å in mass-weighted distance, and give 0.09 eV to phonons, so the emission peaks at 1.27 eV. Of that relaxation, 0.03 eV is the correction for the cell's size, mostly for the ions' polarisation beyond it. The motion and its forces are only those within the cell. They relax too little within the cell for the phonons' energy to be told from noise, but by a classical estimate the band is 0.16 eV wide at half its height at 300 K. As it came, that energy is 35 meV, for a Huang–Rhys factor of 2.6, which is only for information. The two states' parabolas cross 4.5 eV up, which is the classical barrier to capture without light. Any error in HSE06's gap passes into these energies. This isn't the light of a transition within Hf's own d or f shells, which wasn't calculated. With so little relaxation the barrier can't be told from noise either. In our tests of an earlier version of this method in GaN, emission peaks were 0.15 to 0.9 eV too low, or 4 to 26% of its gap. This capture's relaxation rests on one k-point in the first supercell, and has no usable check on more. ", "Where Hf has a partly filled d or f shell, its levels are less sure, since r²SCAN misplaces such a shell.", "The chemical potentials rest on energies at 0 K in r²SCAN, by our DFT code, of the elements, the host and any competing phases, each relaxed within its symmetry and searched for lower magnetic states in small cells. Those phases were picked from lists of known and predicted crystals by earlier calculations and learned potentials' estimates, so one may have been missed. Unmeasured cells that seem to be only the host with a little of the guest weren't counted.", "The formation energy depends only on the difference between the two chemical potentials, and other pairs may give the same."], "on HSE06": ["Our DFT code then relaxed the perfect cell and six of the defect's structures in HSE06, on the same lattice. The perfect cell's atoms moved by up to 0.01 Å, which gained 0.00 eV, and the defect's structures were given the same moves beforehand. The valence-band top and the gap of 1.66 eV are HSE06's by our DFT code for the crystal's own cell, whose atoms were relaxed likewise, but on a k-mesh and with its symmetry kept. That widened the gap by 0.01 eV.", "At each structure's end our DFT code searched for a lower electronic state, with the net spin free. The atoms were held in that search, so it can miss a state that is lower only once they have moved. For the states that count it found none more than 0.03 eV lower.", "With r²SCAN, VASP also relaxed the states that are stable or nearly so in a larger supercell, of 128 atoms whose images lie 16.2 Å apart, and corrected them likewise. That changed their energies by +0.01 eV at +1 and −0.03 eV at 0. In that cell they and the perfect crystal were last relaxed with four k-points in place of one, which by itself changed their energies by up to 0.02 eV, except that a state with a trapped or a widely spread carrier kept one, and takes that change from a state without it. HSE06 wasn't run in that cell, and its energies at those charges are given the same changes. Any other charge takes the change of the nearest one that was repeated without a trapped carrier. Where its own electron is spread and not trapped, that state takes the change of the one without it.", "As the Fermi level rises through the gap, the defect's charge goes from +1 to 0. (+1/0) lies 1.41 eV above the valence-band top and 0.26 eV below the conduction-band bottom. No negative state was found to be stable in the gap (but no starting structure put a second electron into the first one's distortion).", "Counting from the valence-band top, the study from r²SCAN's energies, in HSE06's gap of 1.65 eV on r²SCAN's structure, has (+1/0) at 1.36 eV. That study's energy at a charge of 0 isn't plain r²SCAN's, whose self-interaction tends to spread a carrier. The trapped electron's energy is taken from its orbital, as calculated in the same structure without that carrier.", "At a charge of +1, it has 4 As at 2.60 Å, where Al had 4 As at 2.49 Å. At a charge of 0, with one unpaired electron and 59% of the atoms' spin on one Hf, it has 4 As at 2.61 Å, where Al had 4 As at 2.49 Å.", "The defect's own relaxation in HSE06 gained 0.01 eV at +1, 0.01 eV at 0 and 0.02 eV at −1.", "At a charge of 0 the defect can capture a hole from the valence-band top, which frees 1.41 eV. The atoms then move, by 1.6 amu^½ Å in mass-weighted distance, and give 0.10 eV to phonons, so the emission peaks at 1.30 eV. Of that relaxation, 0.03 eV is the correction for the cell's size, mostly for the ions' polarisation beyond it. The motion and its forces are only those within the cell. They relax too little within the cell for the phonons' energy to be told from noise, but by a classical estimate the band is 0.17 eV wide at half its height at 300 K. As it came, that energy is 37 meV, for a Huang–Rhys factor of 2.8, which is only for information. The two states' parabolas cross 4.0 eV up, which is the classical barrier to capture without light. Any error in HSE06's gap passes into these energies. This isn't the light of a transition within Hf's own d or f shells, which wasn't calculated. With so little relaxation the barrier can't be told from noise either. This hybrid's light, as it's calculated here, wasn't checked against measurement. This capture's relaxation rests on one k-point in the first supercell, and has no usable check on more. ", "Where Hf has a partly filled d or f shell, its levels are less sure, since its starting structures and spins come from semilocal functionals, and a hybrid too can misplace such a shell.", "These further numbers aren't settled. States at a charge of −2 and −3 aren't counted, since a carrier is held only weakly or loosely, and a distortion that wasn't calculated might trap it. If they are counted, then by HSE06's own states, at +1, 0, −1, −2 and −3, the uncounted state at a charge of −3 misses being stable by 1.96 eV, and the uncounted state at a charge of −2 misses being stable by 0.97 eV. The energy of so spread an electron depends on the cell. At its one k-point, the perfect crystal's lowest empty level lies 0.49 eV above the conduction-band bottom, and the electron gains up to 0.09 eV by exchange with itself."], "on DD-RSH-CAM": ["Our DFT code then relaxed the perfect cell and six of the defect's structures in DD-RSH-CAM, on the same lattice. The perfect cell's atoms moved by up to 0.01 Å, which gained 0.00 eV, and the defect's structures were given the same moves beforehand. The valence-band top and the gap of 1.78 eV are DD-RSH-CAM's by our DFT code for the crystal's own cell, whose atoms were relaxed likewise, but on a k-mesh and with its symmetry kept. That hardly changed the gap. DD-RSH-CAM's share of exact exchange falls from 100% at short range to 12% at long range, which is the inverse of the crystal's electronic permittivity, and is half way between at 0.4 Å.", "At each structure's end our DFT code searched for a lower electronic state, with the net spin free. The atoms were held in that search, so it can miss a state that is lower only once they have moved. For the states that count it found none more than 0.03 eV lower.", "With r²SCAN, VASP also relaxed the states that are stable or nearly so in a larger supercell, of 128 atoms whose images lie 16.2 Å apart, and corrected them likewise. That changed their energies by +0.01 eV at +1 and −0.03 eV at 0. In that cell they and the perfect crystal were last relaxed with four k-points in place of one, which by itself changed their energies by up to 0.02 eV, except that a state with a trapped or a widely spread carrier kept one, and takes that change from a state without it. DD-RSH-CAM wasn't run in that cell, and its energies at those charges are given the same changes. Any other charge takes the change of the nearest one that was repeated without a trapped carrier. Where its own electron is spread and not trapped, that state takes the change of the one without it.", "As the Fermi level rises through the gap, the defect's charge goes from +1 to 0. (+1/0) lies 1.45 eV above the valence-band top and 0.33 eV below the conduction-band bottom. No negative state was found to be stable in the gap (but no starting structure put a second electron into the first one's distortion).", "Counting from the valence-band top, the study from r²SCAN's energies, in HSE06's gap of 1.7 eV, has (+1/0) at 1.36 eV. That puts (+1/0) 0.29 eV below HSE06's conduction-band bottom. That study's energy at a charge of 0 isn't plain r²SCAN's, whose self-interaction tends to spread a carrier. The trapped electron's energy is taken from its orbital, as calculated in the same structure without that carrier.", "At a charge of +1, it has 4 As at 2.60 Å, where Al had 4 As at 2.48 Å. At a charge of 0, with one unpaired electron and 58% of the atoms' spin on one Hf, it has 4 As at 2.62 Å, where Al had 4 As at 2.48 Å.", "The defect's own relaxation in DD-RSH-CAM gained 0.02 eV at +1, 0.01 eV at 0 and 0.02 eV at −1.", "At a charge of 0 the defect can capture a hole from the valence-band top, which frees 1.45 eV. The atoms then move, by 1.6 amu^½ Å in mass-weighted distance, and give 0.10 eV to phonons, so the emission peaks at 1.35 eV. Of that relaxation, 0.03 eV is the correction for the cell's size, mostly for the ions' polarisation beyond it. The motion and its forces are only those within the cell. They relax too little within the cell for the phonons' energy to be told from noise, but by a classical estimate the band is 0.17 eV wide at half its height at 300 K. As it came, that energy is 37 meV, for a Huang–Rhys factor of 2.8, which is only for information. The two states' parabolas cross 4.4 eV up, which is the classical barrier to capture without light. Any error in DD-RSH-CAM's gap passes into these energies. This isn't the light of a transition within Hf's own d or f shells, which wasn't calculated. With so little relaxation the barrier can't be told from noise either. This hybrid's light, as it's calculated here, wasn't checked against measurement. This capture's relaxation rests on one k-point in the first supercell, and has no usable check on more. ", "Where Hf has a partly filled d or f shell, its levels are less sure, since its starting structures and spins come from semilocal functionals, and a hybrid too can misplace such a shell.", "These further numbers aren't settled. States at a charge of −2 and −3 aren't counted, since a carrier is held only weakly or loosely, and a distortion that wasn't calculated might trap it. If they are counted, then by DD-RSH-CAM's own states, at +1, 0, −1, −2 and −3, the uncounted state at a charge of −3 misses being stable by 1.65 eV, and the uncounted state at a charge of −2 misses being stable by 0.77 eV. The energy of so spread an electron depends on the cell. At its one k-point, the perfect crystal's lowest empty level lies 0.48 eV above the conduction-band bottom, and the electron gains up to 0.19 eV by exchange with itself."]}, "run_times": ["HSE06 single point, with a search for lower states, in our DFT code, 2 runs (64 atoms): 119 to 121 s each on 8 vCPUs (AMD EPYC, Intel Xeon).", "HSE06 relaxation, with a search for lower states, in our DFT code, 7 runs (64 atoms): 130 to 1,490 s each on 8 vCPUs (AMD EPYC, Intel Xeon).", "HSE06 band edges of the host in our DFT code (16 atoms): 17 s on 16 vCPUs (AMD EPYC).", "HSE06 relaxation of the host's own cell in our DFT code (16 atoms): 30 s on 8 vCPUs (AMD EPYC).", "HSE06 band edges of the host in our DFT code (16 atoms): 30 s on 8 vCPUs (AMD EPYC).", "DD-RSH-CAM single point, with a search for lower states, in our DFT code, 2 runs (64 atoms): 133 to 166 s each on 8 vCPUs (AMD EPYC, Intel Xeon).", "DD-RSH-CAM relaxation, with a search for lower states, in our DFT code, 7 runs (64 atoms): 114 to 2,198 s each on 8 vCPUs (AMD EPYC, Intel Xeon).", "DD-RSH-CAM band edges of the host in our DFT code (16 atoms): 21 s on 16 vCPUs (AMD EPYC).", "DD-RSH-CAM relaxation of the host's own cell in our DFT code (16 atoms): 45 s on 8 vCPUs (AMD EPYC).", "HSE06 single point of a reference in our DFT code, 2 runs (1 to 2 atoms): 11 to 21 s each on 8 vCPUs (AMD EPYC).", "r²SCAN single point, with a search for lower states, in our DFT code, 3 runs (64 atoms): 60 to 106 s each on 8 vCPUs (AMD EPYC, Intel Xeon).", "r²SCAN single point of a reference in our DFT code, 2 runs (1 to 2 atoms): 2 to 5 s each on 8 vCPUs (AMD EPYC)."]}